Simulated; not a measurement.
{"property": "core-level binding energies and their shifts (XPS)", "surface": "α-cristobalite SiO₂(101) with 4.9 single silanols per nm²", "species": "What this step leaves on the surface.", "step": "Oxidant's insertion, on α-cristobalite SiO₂(101) with 4.9 single silanols per nm²: first HfCp(NMe₂)₃ binds at O–H and loses NMe₂ as HNMe₂; and in this step O₃ adds across a C–C bond of the grafted group's Cp", "equation": "O–Hf(C₅H₅)(NMe₂)₂* + O₃ → O–Hf(NMe₂)₂(C₅H₅O₃)*", "notation": "A star marks what is bound to the surface. The atoms before a grafted atom count the surface's hydrogens that its ligands have taken, and it may be bonded to more. Cp is cyclopentadienyl and NMe₂ is dimethylamido.", "molecules": ["HfCp(NMe₂)₃, (cyclopentadienyl)tris(dimethylamido)hafnium", "O₃, ozone"], "structure_from": "r²SCAN+rVV10 in our DFT code relaxed it, after a search with a learned potential. In that functional the step's energy is -1.06 eV, where a negative one is downhill. That doesn't show that the step occurs, and the product may have lower forms.", "series": ["Core levels after a step on several surfaces: first HfCp(NMe₂)₃ binds at X–H and loses NMe₂ as HNMe₂; and in this step O₃ adds across a C–C bond of the grafted group's Cp, changing the surface", "Core levels after a step on α-cristobalite SiO₂(101) with 4.9 single silanols per nm²: first M(C₅H₅)(NMe₂)₃ binds at O–H and loses NMe₂ as HNMe₂; and in this step O₃ adds across a C–C bond of the grafted group's Cp, changing the central atom M"], "slab": "The slab was cut from the bulk crystal, with two sheets of tetrahedra. Its lowest layers are held at the bulk's places, and their cut bonds are capped with H. Its top was annealed with the learned potential PET-MAD-S 1.6, and r²SCAN+rVV10 then chose among several forms. Here its cell has 67 O, 32 Si, 32 H, Hf, 9 C and 2 N in all, on 1.63 nm², which makes 0.61 of the added species per nm².", "definition": "A binding energy is the energy that takes one electron out of that atom's core shell, with the other electrons relaxed and the nuclei held, as in the main line of an X-ray photoelectron spectrum (XPS). It counts from the clean face's vacuum level, with the substrate's own lines held where they are on the clean face, as spectra are aligned in practice. A measured spectrum counts from the sample's Fermi level, and so lies several eV lower, so it's the distances between the lines here, the substrate's included, that compare with one. A shift is this line less the other, so that a positive one is a higher binding energy. Its initial-state part is the change in the depth of the shell's Kohn–Sham level without a hole, and its final-state part is the rest, which is negative where the hole is better screened. Satellites, multiplets and vibrations are left out.", "method": "Plane-wave PAW DFT in VASP 6.6.1, in r²SCAN, HSE06 and PBEsol, all on that one structure, with a cutoff of 450 eV, real-space projectors, Gaussian smearing of 0.05 eV, the Γ point, and the Coulomb kernel cut off across the vacuum. The PAW files are O, Si_GW, H, Hf_sv_GW, C and N_GW. Each energy is the difference of two self-consistent total energies, with and without the hole (ΔSCF). The hole is spherical and has no spin, and the rest of the core is frozen. The runs have no spin. The electron leaves the slab. Our own classical correction turns the thin slab, with a hole in every cell, into a thick solid with one hole. It treats the hole as a charge in a layered dielectric (after Komsa and Pasquarello, Phys. Rev. Lett. 110, 095505, 2013), whose permittivity is the slab's own answer to a field in r²SCAN. With a hole the bands' fillings are held, with few or no empty bands, so VASP's warnings of too few bands and of their order are expected. The energy is minimised until a step gains under 3 meV, or for at most 16 steps (twice, if those still gain over 30), in PBEsol from the ground state's orbitals, and then in each other functional from the last one's. That aims at the state which grows out of the ground state, though where the hole pulls an empty level down, electrons can drift into it. Charges are Bader's, from critic2, and count the hole's own. They're only a rough guide to a shift, since a hole makes its atom's basin swell, and the border between two atoms of one element moves easily. So a species' gain of Bader electrons overstates what the hole draws from the slab, most of all where its atom is bonded to the surface. A bond here is a distance within about 0.4 Å of the sum of two covalent radii.", "scale": "The calculation gives only differences, so each functional is made to match one measured line of each element, which no shift depends on: Hf 4f7/2 at 14.2 eV from the Fermi level in hafnium (as given by the X-Ray Data Booklet), with HSE06 made to match r²SCAN on HfCl4 gas instead; O 1s at 539.9 eV in H2O gas (as given by Ozaki et al., 2016); N 1s at 405.52 eV in NH3 gas (as given by Jana and Herbert, 2023); C 1s at 290.84 eV in CH4 gas (as given by Wang and Chong, 2025); Si 2p3/2 at 107.1 eV in SiH4 gas (our estimate from the 107.3 eV that Ozaki et al., 2016 give for Si 2p, which we take for the doublet's centre). ", "known_errors": "Our lab check was on OH, water and small molecules on oxides, half of them on TiO₂. r²SCAN missed 14 measured shifts between two lines of one element in one sample by 0.30 eV on average, or 11% of their mean size (HSE06 by 0.31 eV and PBEsol by 0.29 eV), and by 1.1 at most, and had the right sign in 14 of the 14 of 0.2 eV or more. It missed 4 distances between lines of unlike elements by 0.34 eV on average, or 0.16% (HSE06 by 0.26 eV and PBEsol by 0.53 eV), and by 0.5 at most. That met our own marks. It had no case like this one, with such a species on this sort of substrate, so these values' errors may be larger. A transition metal's own line in a compound is less sure: r²SCAN missed 6 measured shifts of Ti, Cr, Fe and Co between gases by 0.45 eV on average, or 18% (HSE06 by 0.30 eV). The scale of Hf is set in a metallic crystal, and carries over to other materials less well. On such scales r²SCAN's binding energies of gases were off from measurements by -0.1 to +0.1 eV for Sn, -1.2 to -0.3 eV for Ti, -1.1 to -0.3 eV for Cr, +0.3 to +0.4 eV for Fe and +0.2 to +0.9 eV for Co (at most 0.3%), and no other element was tested. A distance between such a line and another element's has that error too, and shifts between like compounds should be surer. On the molecules by which we chose the PAW files, r²SCAN's shifts differed on average from those of all-electron PySCF, whose whole core relaxes, by 0.04 eV for Hf (2%; 3 molecules; 0.25 eV in the final-state part alone), 0.03 eV for O (2%; 8 molecules; 0.05 eV in the final-state part alone), 0.04 eV for N (1%; 8 molecules; 0.02 eV in the final-state part alone), 0.05 eV for C (1%; 10 molecules; 0.03 eV in the final-state part alone) and 0.18 eV for Si (7%; 6 molecules; 0.11 eV in the final-state part alone). In tests on a few insulators and semiconductors, a line moved by 0.03 eV on average and 0.16 at most with the holes twice as far apart, at the same coverage (21 holes, in PBEsol); by 0.03 eV on average and 0.10 at most with a thicker slab (9 holes, in PBEsol); by 0.01 eV on average and 0.08 at most with a finer k-mesh (15 holes, in PBEsol); by 0.03 eV on average and 0.13 at most with a cutoff of 600 eV and exact projectors (9 holes, in r²SCAN). Between our thin slabs of one compound, the distance of the substrate's own lines from each other varies by up to about 0.4 eV (0.7 in SrTiO₃). No shift of a surface species from a free molecule was checked against measurements, and such a one also has the error of the face's vacuum level. The lines are for this coverage, and include the field of the species in the other cells. In three PBEsol tests outside metals, a quarter of the coverage moved a line by 0.14 to 0.37 eV, or 14 to 27% of the species' change to the vacuum level. A line also depends on its structure: bonds 0.02 Å shorter moved one molecule's Hf 4f by 0.22 eV.", "substrate": {"about": "Its own lines are of a hole on one atom near the clean slab's middle, which is only 4 Å under its outermost atoms, moved by their initial-state shifts to the mean of that element's atoms there.", "binding_energy_eV": {"Si 2p3/2": {"r²SCAN": 108.64, "HSE06": 108.69, "PBEsol": 108.4}, "O 1s": {"r²SCAN": 537.97, "HSE06": 537.95, "PBEsol": 537.94}}, "electronic_permittivity_in_the_slab's_middle_in_r²SCAN": 2.2, "change_of_the_vacuum_level_from_the_clean_face's_in_r²SCAN_eV": -0.38}, "lines": [{"line": "Hf 4f7/2", "atom": "Hf1", "which_is": "Hf in C9H17HfN2O3, bonded to 2 N and C, and to 2 O of the surface", "atoms_like_it_with_itself": 1, "bond_lengths_ang": {"N": [2.03, 2.05], "C": [2.27], "surface O": [1.97, 2.52]}, "height_over_the_clean_face's_outermost_heavy_atom_ang": 1.3, "binding_energy_eV": {"r²SCAN": 21.47, "HSE06": 21.46, "PBEsol": 21.18}, "shifts": [{"from": "free HfCp(NMe2)3's Hf bonded to 3 N and 5 C", "eV": {"r²SCAN": 1.03, "HSE06": 1.07, "PBEsol": 1.01}, "initial-state_part_in_r²SCAN_eV": 1.43, "final-state_part_in_r²SCAN_eV": -0.4}], "in_r²SCAN": {"bader_charge_without_and_with_the_hole_e": [2.39, 2.38], "species'_gain_of_bader_electrons_with_the_hole": 0.22, "correction_for_the_hole's_images_already_included_eV": 2.22}}, {"line": "O 1s", "atom": "O2", "which_is": "O in C9H17HfN2O3, bonded to C and O", "atoms_like_it_with_itself": 1, "bond_lengths_ang": {"C": [1.44], "O": [1.45]}, "height_over_the_clean_face's_outermost_heavy_atom_ang": 2.3, "doubt": "Its energy was slow to settle, probably as electrons drifted into a level that the hole pulls down. So every functional's value may include some or all of that transfer, and a measured line may be split, or lie higher. ", "binding_energy_eV": {"r²SCAN": 538.87, "HSE06": 539.07, "PBEsol": 538.92}, "shifts": [{"from": "the substrate's own line", "eV": {"r²SCAN": 0.9, "HSE06": 1.12, "PBEsol": 0.98}, "initial-state_part_in_r²SCAN_eV": 1.51, "final-state_part_in_r²SCAN_eV": -0.61}, {"from": "free O3's O bonded to O", "eV": {"r²SCAN": -2.88, "HSE06": -2.68, "PBEsol": -2.85}, "initial-state_part_in_r²SCAN_eV": -1.07, "final-state_part_in_r²SCAN_eV": -1.81}], "in_r²SCAN": {"bader_charge_without_and_with_the_hole_e": [-0.57, -0.32], "species'_gain_of_bader_electrons_with_the_hole": 0.08, "correction_for_the_hole's_images_already_included_eV": 2.25}}, {"line": "O 1s", "atom": "O3", "which_is": "O in C9H17HfN2O3, bonded to O and C", "atoms_like_it_with_itself": 1, "bond_lengths_ang": {"O": [1.44], "C": [1.45]}, "hydrogen_bonds": ["accepted from O, 1.91 Å from the H"], "height_over_the_clean_face's_outermost_heavy_atom_ang": 1.9, "doubt": "Its energy was slow to settle, probably as electrons drifted into a level that the hole pulls down. So every functional's value may include some or all of that transfer, and a measured line may be split, or lie higher. ", "binding_energy_eV": {"r²SCAN": 539.15, "HSE06": 539.32, "PBEsol": 539.21}, "shifts": [{"from": "the substrate's own line", "eV": {"r²SCAN": 1.18, "HSE06": 1.37, "PBEsol": 1.26}, "initial-state_part_in_r²SCAN_eV": 1.86, "final-state_part_in_r²SCAN_eV": -0.68}, {"from": "free O3's O bonded to O", "eV": {"r²SCAN": -2.6, "HSE06": -2.44, "PBEsol": -2.57}, "initial-state_part_in_r²SCAN_eV": -0.72, "final-state_part_in_r²SCAN_eV": -1.88}], "in_r²SCAN": {"bader_charge_without_and_with_the_hole_e": [-0.57, -0.33], "species'_gain_of_bader_electrons_with_the_hole": 0.09, "correction_for_the_hole's_images_already_included_eV": 2.24}}, {"line": "N 1s", "atom": "N4", "which_is": "N in C9H17HfN2O3, bonded to 2 C and Hf", "atoms_like_it_with_itself": 2, "bond_lengths_ang": {"C": [1.46, 1.46], "Hf": [2.05]}, "hydrogen_bonds": ["accepted from O, 2.00 Å from the H"], "height_over_the_clean_face's_outermost_heavy_atom_ang": 2.2, "binding_energy_eV": {"r²SCAN": 403.48, "HSE06": 403.53, "PBEsol": 403.67}, "shifts": [{"from": "free HfCp(NMe2)3's N bonded to 2 C and Hf (the mean of 3 such atoms, at 402.88 eV in r²SCAN, which lie from 402.71 to 402.98)", "eV": {"r²SCAN": 0.61, "HSE06": 0.66, "PBEsol": 0.59}, "initial-state_part_in_r²SCAN_eV": 1.11, "final-state_part_in_r²SCAN_eV": -0.5}], "in_r²SCAN": {"bader_charge_without_and_with_the_hole_e": [-1.3, -1.19], "species'_gain_of_bader_electrons_with_the_hole": 0.14, "range_of_the_like_atoms'_initial-state_shifts_from_this_one_eV": [0.0, 0.27], "correction_for_the_hole's_images_already_included_eV": 2.25}}, {"line": "C 1s", "atom": "C5", "which_is": "C in C9H17HfN2O3, bonded to H, O and 2 C", "atoms_like_it_with_itself": 2, "bond_lengths_ang": {"H": [1.09], "O": [1.44], "C": [1.54, 1.56]}, "height_over_the_clean_face's_outermost_heavy_atom_ang": 1.7, "binding_energy_eV": {"r²SCAN": 291.56, "HSE06": 291.7, "PBEsol": 291.6}, "shifts": [{"from": "free HfCp(NMe2)3's C bonded to H, 2 C and Hf", "eV": {"r²SCAN": 1.63, "HSE06": 1.67, "PBEsol": 1.62}, "initial-state_part_in_r²SCAN_eV": 1.88, "final-state_part_in_r²SCAN_eV": -0.25}], "in_r²SCAN": {"bader_charge_without_and_with_the_hole_e": [0.43, -0.55], "species'_gain_of_bader_electrons_with_the_hole": 0.09, "range_of_the_like_atoms'_initial-state_shifts_from_this_one_eV": [0.0, 0.13], "correction_for_the_hole's_images_already_included_eV": 2.23}}, {"line": "O 1s", "atom": "O6", "which_is": "O in C9H17HfN2O3, bonded to 2 O", "atoms_like_it_with_itself": 1, "bond_lengths_ang": {"O": [1.44, 1.45]}, "height_over_the_clean_face's_outermost_heavy_atom_ang": 3.0, "doubt": "Its energy was slow to settle, probably as electrons drifted into a level that the hole pulls down. So every functional's value may include some or all of that transfer, and a measured line may be split, or lie higher. ", "binding_energy_eV": {"r²SCAN": 539.95, "HSE06": 540.23, "PBEsol": 539.96}, "shifts": [{"from": "the substrate's own line", "eV": {"r²SCAN": 1.98, "HSE06": 2.28, "PBEsol": 2.02}, "initial-state_part_in_r²SCAN_eV": 2.72, "final-state_part_in_r²SCAN_eV": -0.74}, {"from": "free O3's O bonded to 2 O", "eV": {"r²SCAN": -7.35, "HSE06": -7.29, "PBEsol": -7.29}, "initial-state_part_in_r²SCAN_eV": -4.87, "final-state_part_in_r²SCAN_eV": -2.48}], "in_r²SCAN": {"bader_charge_without_and_with_the_hole_e": [-0.06, 0.02], "species'_gain_of_bader_electrons_with_the_hole": 0.09, "correction_for_the_hole's_images_already_included_eV": 2.25}}, {"line": "C 1s", "atom": "C7", "which_is": "C in C9H17HfN2O3, bonded to 3 H and N", "atoms_like_it_with_itself": 4, "bond_lengths_ang": {"H": [1.09, 1.1, 1.1], "N": [1.46]}, "height_over_the_clean_face's_outermost_heavy_atom_ang": 1.6, "binding_energy_eV": {"r²SCAN": 291.06, "HSE06": 291.08, "PBEsol": 291.01}, "shifts": [{"from": "free HfCp(NMe2)3's C bonded to 3 H and N", "eV": {"r²SCAN": 0.31, "HSE06": 0.32, "PBEsol": 0.28}, "initial-state_part_in_r²SCAN_eV": 0.9, "final-state_part_in_r²SCAN_eV": -0.59}], "in_r²SCAN": {"bader_charge_without_and_with_the_hole_e": [0.44, -0.75], "species'_gain_of_bader_electrons_with_the_hole": 0.08, "range_of_the_like_atoms'_initial-state_shifts_from_this_one_eV": [-0.17, 0.17], "correction_for_the_hole's_images_already_included_eV": 2.21}}, {"line": "C 1s", "atom": "C8", "which_is": "C in C9H17HfN2O3, bonded to H, 2 C and Hf", "atoms_like_it_with_itself": 1, "bond_lengths_ang": {"H": [1.1], "C": [1.48, 1.54], "Hf": [2.27]}, "height_over_the_clean_face's_outermost_heavy_atom_ang": 2.5, "binding_energy_eV": {"r²SCAN": 289.0, "HSE06": 289.09, "PBEsol": 289.14}, "shifts": [{"from": "free HfCp(NMe2)3's C bonded to H, 2 C and Hf", "eV": {"r²SCAN": -0.93, "HSE06": -0.94, "PBEsol": -0.84}, "initial-state_part_in_r²SCAN_eV": -0.34, "final-state_part_in_r²SCAN_eV": -0.59}], "in_r²SCAN": {"bader_charge_without_and_with_the_hole_e": [-0.34, -1.17], "species'_gain_of_bader_electrons_with_the_hole": 0.11, "correction_for_the_hole's_images_already_included_eV": 2.26}}, {"line": "C 1s", "atom": "C9", "which_is": "C in C9H17HfN2O3, bonded to H and 2 C", "atoms_like_it_with_itself": 1, "bond_lengths_ang": {"H": [1.08], "C": [1.34, 1.49]}, "height_over_the_clean_face's_outermost_heavy_atom_ang": 2.3, "binding_energy_eV": {"r²SCAN": 289.29, "HSE06": 289.38, "PBEsol": 289.37}, "shifts": [{"from": "free HfCp(NMe2)3's C bonded to H, 2 C and Hf", "eV": {"r²SCAN": -0.64, "HSE06": -0.65, "PBEsol": -0.62}, "initial-state_part_in_r²SCAN_eV": -0.08, "final-state_part_in_r²SCAN_eV": -0.56}], "in_r²SCAN": {"bader_charge_without_and_with_the_hole_e": [0.02, -1.23], "species'_gain_of_bader_electrons_with_the_hole": 0.09, "correction_for_the_hole's_images_already_included_eV": 2.27}}, {"line": "C 1s", "atom": "C10", "which_is": "C in C9H17HfN2O3, bonded to H and 2 C", "atoms_like_it_with_itself": 1, "bond_lengths_ang": {"H": [1.09], "C": [1.34, 1.48]}, "height_over_the_clean_face's_outermost_heavy_atom_ang": 2.8, "binding_energy_eV": {"r²SCAN": 290.03, "HSE06": 290.14, "PBEsol": 290.06}, "shifts": [{"from": "free HfCp(NMe2)3's C bonded to H, 2 C and Hf", "eV": {"r²SCAN": 0.1, "HSE06": 0.11, "PBEsol": 0.07}, "initial-state_part_in_r²SCAN_eV": 0.48, "final-state_part_in_r²SCAN_eV": -0.38}], "in_r²SCAN": {"bader_charge_without_and_with_the_hole_e": [-0.11, -1.16], "species'_gain_of_bader_electrons_with_the_hole": 0.08, "correction_for_the_hole's_images_already_included_eV": 2.28}}, {"line": "O 1s", "atom": "O11", "which_is": "surface O bonded to H and Si, and to Hf of the species", "atoms_like_it_with_itself": 1, "bond_lengths_ang": {"H": [0.98], "Si": [1.64], "species Hf": [2.52]}, "hydrogen_bonds": ["donated to N, 2.00 Å from the H"], "height_over_the_clean_face's_outermost_heavy_atom_ang": 0.0, "binding_energy_eV": {"r²SCAN": 538.65, "HSE06": 538.64, "PBEsol": 538.54}, "shifts": [{"from": "the substrate's own line", "eV": {"r²SCAN": 0.67, "HSE06": 0.69, "PBEsol": 0.6}, "initial-state_part_in_r²SCAN_eV": 0.76, "final-state_part_in_r²SCAN_eV": -0.09}], "in_r²SCAN": {"bader_charge_without_and_with_the_hole_e": [-1.5, -0.91], "correction_for_the_hole's_images_already_included_eV": 2.12}}, {"line": "O 1s", "atom": "O12", "which_is": "surface O bonded to Si, and to Hf of the species", "atoms_like_it_with_itself": 1, "bond_lengths_ang": {"Si": [1.6], "species Hf": [1.97]}, "height_over_the_clean_face's_outermost_heavy_atom_ang": -0.4, "binding_energy_eV": {"r²SCAN": 536.74, "HSE06": 536.71, "PBEsol": 536.77}, "shifts": [{"from": "the substrate's own line", "eV": {"r²SCAN": -1.23, "HSE06": -1.24, "PBEsol": -1.17}, "initial-state_part_in_r²SCAN_eV": -0.51, "final-state_part_in_r²SCAN_eV": -0.72}], "in_r²SCAN": {"bader_charge_without_and_with_the_hole_e": [-1.48, -0.84], "correction_for_the_hole's_images_already_included_eV": 2.1}}], "agreement_of_the_functionals": {"shifts_whose_sign_they_agree_on": 14, "shifts_whose_sign_they_disagree_on": 0, "other_shifts_within_0.1_eV_of_zero_in_one_or_more": 1, "their_mean_span": "0.11 eV, or 7% of the shifts' mean size"}, "clean_face's_top_atoms'_binding_energies_in_r²SCAN_eV": ["O bonded to H and Si, 0.3 Å deep: 538.52", "O bonded to 2 Si, 1.3 Å deep: 538.13", "O bonded to 2 Si, 1.9 Å deep: 538.04", "O bonded to 2 Si, 2.9 Å deep: 537.98"], "structure": {"about": "In Å, with z along the outward normal. The atoms with lines are numbered, and the rest of the species and the slab's nearest atoms follow.", "cell_ang": [[12.857, 0.0, 0.0], [-2.052, 12.692, 0.0], [0.0, 0.0, 23.0]], "atoms": ["Hf1 0.00 0.00 0.00", "O2 2.99 -2.76 1.05", "O3 2.25 -4.83 0.64", "N4 1.29 1.32 0.90", "C5 1.72 -2.54 0.41", "O6 2.82 -4.04 1.70", "C7 -2.87 -0.80 0.29", "C8 0.67 -1.79 1.24", "C9 -0.09 -4.03 1.01", "C10 -0.32 -2.84 1.58", "O11 0.02 2.17 -1.28", "O12 0.11 -0.99 -1.70", "C 1.16 -3.98 0.19", "H 1.03 -4.26 -0.85", "H 2.00 -2.07 -0.54", "H 1.13 -1.35 2.13", "H -1.17 -2.64 2.23", "H -0.71 -4.91 1.07", "C 1.11 1.35 2.35", "C 2.57 1.90 0.51", "H 0.18 0.85 2.64", "H 1.93 0.83 2.87", "H 1.06 2.38 2.72", "H 3.41 1.32 0.92", "H 2.68 1.91 -0.57", "H 2.67 2.93 0.88", "N -1.93 0.28 0.57", "C -2.46 1.23 1.53", "H -3.78 -0.43 -0.20", "H -2.43 -1.55 -0.37", "H -3.17 -1.31 1.21", "H -1.76 2.05 1.70", "H -2.66 0.75 2.50", "H -3.41 1.67 1.19", "H 0.44 2.50 -0.46", "Si 0.08 -1.76 -3.10", "Si 0.22 2.97 -2.71", "H 3.51 -4.58 -0.77", "H -2.75 1.50 -0.98", "O 3.71 -0.73 -1.15", "H 4.18 -1.52 -0.87", "O -0.21 -5.49 -2.57", "O 0.93 -3.14 -3.08", "O 0.39 1.83 -3.83", "O 0.71 -0.78 -4.23", "O -1.11 3.83 -3.02", "O 1.49 3.96 -2.59", "O -1.42 -2.21 -3.52", "O 2.60 0.69 -3.01", "Si 0.81 -4.69 -3.54", "O -3.88 -2.33 -2.58", "O -3.36 1.99 -1.56", "O 4.02 -4.28 -1.55", "O 2.28 -5.33 -3.35", "Si 3.95 -0.13 -2.63", "O -2.74 0.00 -3.18", "Si 1.46 0.65 -4.15", "Si -2.89 -1.56 -3.60"]}, "run_times": ["the ground state of a slab in VASP, in PBEsol and then r²SCAN and then HSE06, with its answer to a field (143 atoms): 2,156 s on 16 vCPUs (AMD EPYC).", "a core hole of a slab in VASP, in PBEsol and then r²SCAN and then HSE06, 12 runs (143 atoms): 823 to 2,855 s each on 16 vCPUs (AMD EPYC, Intel Xeon)."]}